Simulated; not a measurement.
{"formula": "LaS", "space_group": "Fm-3m", "property": "relaxed structure and ground state", "method": {"name": "revPBE+D3", "program": "dft", "in_general": "The crystal is relaxed with density functional theory in a plane-wave PAW code, using revPBE+D3, with spin. That is revPBE, a GGA functional, with the D3(BJ) correction for dispersion forces. DFT starts from a learned potential's guess (PET-MAD or PET-OMat) where that lies near the starting structure, and from the starting structure too where the guess goes far. A few collinear magnetic orders are tried wherever a moment survives, and the relaxation keeps the starting symmetry unless such an order lowers it. All this is at 0 K, for perfectly ordered crystals, without zero-point energy, spin–orbit coupling or a Hubbard U."}, "structure": {"cell": {"a": 5.793}, "sites": [["La", "4a", 0, 0, 0], ["S", "4b", 0.5, 0.5, 0.5]], "relaxed_in": "revPBE+D3", "starting_structure": "a measured one from the Crystallography Open Database", "before_relaxation": {"space_group": "Fm-3m", "cell": {"a": 5.854}, "sites": [["La", "4a", 0, 0, 0], ["S", "4b", 0.5, 0.5, 0.5]]}}, "values": {"volume_Å3_per_atom": 24.3, "density_g_per_cm3": 5.84, "formation_energy_eV_per_atom": -2.294, "band_gap_eV": 0.0, "magnetic_order": "none"}, "measured": ["Measured at an unlisted temperature: a = 5.854 Å (High Temperature Science 2, 398, 1970; COD 1539531). The relaxed volume is 3.1% smaller."], "notes_on_the_results": {"notes": ["Relaxed LaS: space group Fm-3m, 2 atoms in the primitive cell, 24.30 Å³ per atom, 5.84 g/cm³", "Neighbours: La has 6 S at 2.90 Å [LaS₆ octahedron]. S has 6 La at 2.90 Å.", "Formation energy: −2.294 eV per atom, from double hcp La (space group P6_3/mmc) and orthorhombic S₈ (space group Fddd).", "Magnetism: no moments. No lower state came from starting with parallel spins.", "Band gap (revPBE+D3): none, so it is a metal. The density of states at the Fermi level, averaged over about 0.1 eV, is 0.59 per eV per atom."]}, "run_times": {"this_calculation": ["revPBE+D3 single point, 4 runs (2 atoms): from 1 s (6×6×6 k-mesh, spin-polarised) to 2 s (10×10×10 k-mesh, spin-polarised, light settings) on 4 vCPUs (Intel Xeon), summing to 6 s.", "revPBE+D3 relaxation, 2 runs (2 atoms): 4 s (16×16×16 k-mesh, 2 steps) and 14 s (12×12×12 k-mesh, 6 steps) on 4 vCPUs (Intel Xeon).", "revPBE+D3 single point with band energies (2 atoms, 1,024 k-points, bands at 145 k-points): 2 s on 4 vCPUs (Intel Xeon).", "s-dftd3, D3 dispersion energies at several volumes (2 atoms): 1 s on 4 vCPUs (AMD EPYC).", "Together these used 1.8 vCPU-minutes."]}}